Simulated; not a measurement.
{"formula": "NiCO3", "space_group": "R-3c", "property": "band gap and magnetic moments under pressure", "method": {"name": "r²SCAN+U (U = 2.4 eV on Ni), from cells of slightly less and more volume with the shape and atoms relaxed, at 0 K", "program": "dft", "known_error": "In our tests of r²SCAN on nine mostly stiff crystals without moments, the gap's dE/d ln V was on average 1.0 eV from the measured one and its dE/dP 7 meV per GPa, though a soft crystal's error per GPa can be many times that, and those tests say nothing of a magnet's slopes."}, "notes": ["The remaining notes are on the crystal's structure and ground state.", "In our tests on oxides of divalent Mn or Ni, the gap in r²SCAN with a U was mostly too narrow, by up to 1.8 eV.", "r²SCAN+U can choose the wrong magnetic order, or give one to a crystal that really has none."], "caution": "The crystal's structure or ground state is in some doubt; see the notes after the results.", "values": {"gap_slope_with_pressure_meV_per_GPa": 17.0, "gap_slope_with_log_volume_eV": -2.37, "least_direct_gap_slope_with_log_volume_eV": -2.74, "log_moment_slope_with_log_volume": 0.04, "hydrostatic_bulk_modulus_GPa": 139}, "measured": ["The measured bulk modulus is 131 GPa, with its pressure derivative fixed at 4, at room temperature, by x-ray diffraction under pressure, on a powder (Zhang and Reeder, American Mineralogist, 1999).", "A bulk modulus that is fitted to volumes under pressure depends on how fast the fit lets it rise with pressure, and can be off by several per cent. At room temperature it also tends to lie below its value at 0 K.", "Measured: bulk modulus 131 GPa."], "structure": {"cell": {"a": 4.607, "c": 14.694}, "sites": [["Ni", "6b", 0, 0, 0], ["C", "6a", 0, 0, 0.25], ["O", "18e", 0.2787, 0, 0.25]], "relaxed_in": "r²SCAN+U (U = 2.4 eV on Ni)", "starting_structure": "a measured one from the Crystallography Open Database"}, "ground_state": {"method": "r²SCAN+U", "program": "dft", "energy_above_hull_meV_per_atom": 0, "band_gap_eV": 4.06, "magnetic_order": "antiferromagnetic"}, "notes_on_the_results": {"notes": ["With 2% less and more volume (steps of 0.02 in ln V), and the shape and atoms relaxed, in the same magnetic order, the pressure changes by +2.92 and −2.66 GPa, which is a bulk modulus of 139 GPa. Each 1% of volume changes a by 0.22% and c by 0.57%.", "The r²SCAN+U gap changes by +44 meV when squeezed and by −51 meV when stretched, so dE/d ln V is −2.37 eV and dE/dP is 17.0 meV per GPa.", "The least direct gap changes by +51 meV when squeezed and by −58 meV when stretched, so its dE/d ln V is −2.74 eV and its dE/dP is 19.6 meV per GPa.", "The integral of the spin density's size, which is 0.39 μB per atom, changes by −0.09% when squeezed and by +0.08% when stretched, so d ln m/d ln V is 0.04.", "The remaining notes are on the crystal's structure and ground state.", "In rougher runs, whose k-points may differ, another magnetic order has nearly the lowest one's energy, and a gap in r²SCAN+U that is about 0.4 eV narrower."]}, "run_times": {"this_property": ["r²SCAN+U relaxation in a fixed cell, 5 runs (10 atoms, 448 k-points, spin-polarised): from 7 s (2 steps) to 12 s (3 steps) on 16 vCPUs (AMD EPYC), summing to 52 s.", "r²SCAN+U single point with band energies, 3 runs (10 atoms, 448 k-points, bands at 39 k-points, spin-polarised): 6 to 7 s each on 16 vCPUs (AMD EPYC), summing to 19 s.", "Together these used 19 vCPU-minutes."]}}